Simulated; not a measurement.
{"formula": "YZrBi", "space_group": "P4/nmm", "property": "relaxed structure and formation energy", "method": {"name": "r²SCAN+rVV10", "program": "dft"}, "notes": ["A learned potential took the relaxation's first steps, and DFT finished it. No distortion of lower symmetry was looked for, except any that an order of spins or orbitals brings, so the crystal may be unstable against one.", "The values with spin–orbit coupling rest on a further run, with no atom moved and the spins started along c. All the others leave it out. In our tests on four compounds of Pb, formation energies lay 0.12 eV per atom below measured enthalpies on average without the coupling, and 0.03 below with it.", "The hull is built from a list of measured and predicted phases of these elements, in the same method. Most of those were relaxed by a learned potential and then loosely by DFT, which in a few left the potential's cell as it was.", "In our tests the cohesive energies of 22 transition metals missed by 0.4 eV per atom on average, and a compound carries its elements' errors in proportion.", "Without spin–orbit coupling, which lowers free atoms of Tl, Pb, Bi and Po, the cohesive energy is too high.", "The states at the Fermi level are averaged over about 0.1 eV.", "The formation energy is relative to hcp Y (ferromagnetic in r²SCAN+rVV10, unlike the real metal; the moments lower that metal by about 40 meV per Y atom), ω-Zr (lower in r²SCAN+rVV10 than its usual form) and rhombohedral Bi.", "r²SCAN+rVV10 can give a metal moments that are too large, or that the real one lacks, and can choose the wrong order."], "caution": "Some of these results are doubtful; see the notes after them.", "values": {"formation_energy_eV_per_atom": -0.722, "energy_above_hull_meV_per_atom": 39, "cohesive_energy_eV_per_atom": 5.01, "band_gap_eV": 0.0, "states_at_fermi_level_per_eV_per_atom": 0.76, "unenhanced_sommerfeld_coefficient_mJ_per_K2_per_mol_of_atoms": 1.79, "density_g_per_cm3": 8.16, "volume_Å3_per_atom": 26.38, "magnetic_order": "ferromagnetic", "kind_of_order_is_decided_in_this_method": false, "net_moment_μB_per_formula_unit": 0.51, "formation_energy_with_spin_orbit_eV_per_atom": -0.694, "band_gap_with_spin_orbit_eV": 0.0, "dimensions_of_bonding": 3, "is_polar": false, "nearest_neighbours_Å": {"Zr–Zr": 3.07, "Zr–Bi": 3.11, "Y–Bi": 3.16}, "neighbours": {"Y": "5 Bi (4 at 3.16 and 1 at 3.21 Å), 4 Zr at 3.67 Å and 4 Y at 3.94 Å", "Zr": "4 Zr at 3.07 Å, 4 Bi at 3.11 Å and 4 Y at 3.67 Å [distorted cuboctahedron]", "Bi": "4 Zr at 3.11 Å and 5 Y (4 at 3.16 and 1 at 3.21 Å)"}, "lowest_mixture_of_other_formulas": [{"formula": "YBi", "space_group": "Fm-3m", "share_of_atoms": 0.667, "formation_energy_eV_per_atom": -1.141, "structure_is_from": "the Materials Project"}, {"formula": "Zr", "share_of_atoms": 0.333}], "energy_above_that_mixture_meV_per_atom": 39}, "structure": {"origin_choice": 2, "cell": {"a": 4.341, "c": 8.4}, "sites": [["Y", "2c", 0.25, 0.25, 0.353], ["Zr", "2a", 0.75, 0.25, 0], ["Bi", "2c", 0.25, 0.25, 0.7356]], "relaxed_in": "r²SCAN+rVV10", "before_relaxation": {"source": "a calculated one from the Alexandria database", "space_group": "P4/nmm", "origin_choice": 2, "cell": {"a": 4.382, "c": 8.395}, "sites": [["Y", "2c", 0.25, 0.25, 0.3497], ["Zr", "2a", 0.75, 0.25, 0], ["Bi", "2c", 0.25, 0.25, 0.7332]]}}, "notes_on_the_results": {"notes": ["Another structure of this formula, one built by analogy with a form of YZrSb, in space group I4/mmm, lies 15 meV per atom above the crystal.", "The magnetic order is undecided, since a rougher run with opposed spins, which are slight within the atomic spheres, ended near or below parallel spins and wasn't followed up.", "Its states at the Fermi level have no value with spin–orbit coupling, since the ground state and the further runs with it and without it don't all have the same net moment, which may or may not be the coupling's doing."], "on_the_method": {"known_error": "On compounds with a large volume per atom in our tests, it missed measured formation enthalpies by 0.06 eV per atom and volumes by 1.7% on average. Its competing phases and elements may have used any of our builds. Put on one zero, their energies agreed within 0.13 meV per atom in nine of ten, but about one magnetic run in fifty ended in another state."}}, "run_times": {"relaxation_and_ground_state": ["The learned potential PET-MAD, first guess at the structure, which DFT may not use (6 atoms): 16 s on 4 vCPUs (AMD EPYC).", "r²SCAN+rVV10 single point, 10 runs (6 atoms): from 7 s (64 k-points, spin-polarised) to 22 s (512 k-points, spin-polarised) on 4 vCPUs (AMD EPYC), summing to 2.4 min.", "r²SCAN+rVV10 single point, 3 runs (12 atoms, spin-polarised, light settings): from 10 s (196 k-points) to 27 s (192 k-points) on 16 vCPUs (AMD EPYC), summing to 48 s.", "r²SCAN+rVV10 relaxation, 2 runs (6 atoms, spin-polarised, 5 steps): 15 s (216 k-points) and 19 s (512 k-points) on 16 vCPUs (AMD EPYC).", "r²SCAN+rVV10 single point with band energies (6 atoms, 512 k-points, bands at 148 k-points, spin-polarised): 16 s on 16 vCPUs (AMD EPYC).", "r²SCAN+rVV10 single point with density of states, 2 runs (6 atoms, 128 k-points, 1,024-point k-mesh for the density of states, spin-polarised): 12 to 14 s each on 16 vCPUs (AMD EPYC).", "r²SCAN+rVV10+SOC single point with density of states (6 atoms, 128 k-points, 1,024-point k-mesh for the density of states): 30 s on 16 vCPUs (AMD EPYC).", "Together these used 52 vCPU-minutes."]}}